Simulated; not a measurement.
{"formula": "Be2C", "space_group": "Fm-3m", "property": "stiffness", "units": {"bulk modulus": "GPa", "isotropic shear modulus": "GPa", "isotropic Young's modulus": "GPa", "elastic constant C₁₁": "GPa", "elastic constant C₁₂": "GPa", "elastic constant C₁₃": "GPa", "elastic constant C₃₃": "GPa", "elastic constant C₄₄": "GPa", "elastic constant C₆₆": "GPa"}, "notes": ["The starting structure is a measured one from the Crystallography Open Database, with 3 atoms in the primitive cell.", "A method without structure_from relaxed the crystal itself. Its time sums all of its runs on this crystal, with any search of magnetic orders. A method with structure_from starts from that ground state, whose runs its time leaves out, and so does one with relaxed_again_from, which then relaxes the crystal by its own method. Runs on elements and free atoms, which many crystals share, are mostly left out too. Machines differ, so like runs' times can differ severalfold. K-points are counted before symmetry."], "calculated": {"the local density approximation": [{"method": "LDA", "program": "our DFT code", "structure_from": "LDA", "calculation": "small strains", "values": {"bulk modulus": 217, "isotropic shear modulus": 250, "isotropic Young's modulus": 542, "isotropic Poisson's ratio": 0.0835, "elastic constant C₁₁": 608, "elastic constant C₁₂": 21.7, "elastic constant C₁₃": 21.7, "elastic constant C₃₃": 608, "elastic constant C₄₄": 225, "elastic constant C₆₆": 225}, "vCPU_hours": 0.0044, "longest_run": "Our DFT code, LDA relaxation in a fixed cell for the elastic constants (3 atoms, 10×10×10 k-mesh, 3 steps): 3 s on 4 vCPUs (Intel Xeon)"}], "GGAs": [{"method": "AM05", "program": "VASP 6.6.1", "structure_from": "AM05", "calculation": "small strains", "values": {"bulk modulus": 205, "isotropic shear modulus": 237, "isotropic Young's modulus": 513, "isotropic Poisson's ratio": 0.0835, "elastic constant C₁₁": 577, "elastic constant C₁₂": 19.2, "elastic constant C₁₃": 19.2, "elastic constant C₃₃": 577, "elastic constant C₄₄": 212, "elastic constant C₆₆": 212}}, {"method": "BLYP", "program": "our DFT code", "structure_from": "BLYP", "calculation": "small strains", "values": {"bulk modulus": 196, "isotropic shear modulus": 219, "isotropic Young's modulus": 480, "isotropic Poisson's ratio": 0.0927, "elastic constant C₁₁": 568, "elastic constant C₁₂": 10.2, "elastic constant C₁₃": 10.2, "elastic constant C₃₃": 568, "elastic constant C₄₄": 187, "elastic constant C₆₆": 187}, "vCPU_hours": 0.0056, "longest_run": "Our DFT code, BLYP relaxation in a fixed cell for the elastic constants (3 atoms, 10×10×10 k-mesh, 3 steps): 3 s on 4 vCPUs (Intel Xeon)"}, {"method": "PBE", "program": "our DFT code", "structure_from": "PBE", "calculation": "small strains", "values": {"bulk modulus": 202, "isotropic shear modulus": 230, "isotropic Young's modulus": 501, "isotropic Poisson's ratio": 0.087, "elastic constant C₁₁": 572, "elastic constant C₁₂": 17.1, "elastic constant C₁₃": 17.1, "elastic constant C₃₃": 572, "elastic constant C₄₄": 203, "elastic constant C₆₆": 203}, "vCPU_hours": 0.0022, "longest_run": "Our DFT code, PBE relaxation in a fixed cell for the elastic constants (3 atoms, 10×10×10 k-mesh, 3 steps): 1 s on 4 vCPUs (AMD EPYC)"}, {"method": "PBEsol", "program": "our DFT code", "structure_from": "PBEsol", "calculation": "small strains", "values": {"bulk modulus": 206, "isotropic shear modulus": 237, "isotropic Young's modulus": 514, "isotropic Poisson's ratio": 0.0843, "elastic constant C₁₁": 581, "elastic constant C₁₂": 18.8, "elastic constant C₁₃": 18.8, "elastic constant C₃₃": 581, "elastic constant C₄₄": 212, "elastic constant C₆₆": 212}, "vCPU_hours": 0.0022, "longest_run": "Our DFT code, PBEsol relaxation in a fixed cell for the elastic constants (3 atoms, 10×10×10 k-mesh, 3 steps): 1 s on 4 vCPUs (AMD EPYC)"}, {"method": "revPBE", "program": "our DFT code", "structure_from": "revPBE", "calculation": "small strains", "values": {"bulk modulus": 195, "isotropic shear modulus": 223, "isotropic Young's modulus": 484, "isotropic Poisson's ratio": 0.0869, "elastic constant C₁₁": 558, "elastic constant C₁₂": 14.2, "elastic constant C₁₃": 14.2, "elastic constant C₃₃": 558, "elastic constant C₄₄": 195, "elastic constant C₆₆": 195}, "vCPU_hours": 0.0022, "longest_run": "Our DFT code, revPBE relaxation in a fixed cell for the elastic constants (3 atoms, 10×10×10 k-mesh, 3 steps): 1 s on 4 vCPUs (AMD EPYC)"}, {"method": "RPBE", "program": "our DFT code", "structure_from": "RPBE", "calculation": "small strains", "values": {"bulk modulus": 194, "isotropic shear modulus": 221, "isotropic Young's modulus": 481, "isotropic Poisson's ratio": 0.0874, "elastic constant C₁₁": 555, "elastic constant C₁₂": 14.1, "elastic constant C₁₃": 14.1, "elastic constant C₃₃": 555, "elastic constant C₄₄": 194, "elastic constant C₆₆": 194}, "vCPU_hours": 0.0022, "longest_run": "Our DFT code, RPBE relaxation in a fixed cell for the elastic constants (3 atoms, 10×10×10 k-mesh, 3 steps): 1 s on 4 vCPUs (AMD EPYC)"}], "GGAs with dispersion forces": [{"method": "BEEF-vdW", "program": "VASP 6.6.1", "structure_from": "BEEF-vdW", "calculation": "small strains", "values": {"bulk modulus": 209, "isotropic shear modulus": 239, "isotropic Young's modulus": 519, "isotropic Poisson's ratio": 0.0859, "elastic constant C₁₁": 585, "elastic constant C₁₂": 20.7, "elastic constant C₁₃": 20.7, "elastic constant C₃₃": 585, "elastic constant C₄₄": 214, "elastic constant C₆₆": 214}}, {"method": "optB86b-vdW", "program": "VASP 6.6.1", "structure_from": "optB86b-vdW", "calculation": "small strains", "values": {"bulk modulus": 203, "isotropic shear modulus": 233, "isotropic Young's modulus": 506, "isotropic Poisson's ratio": 0.0844, "elastic constant C₁₁": 575, "elastic constant C₁₂": 16.7, "elastic constant C₁₃": 16.7, "elastic constant C₃₃": 575, "elastic constant C₄₄": 207, "elastic constant C₆₆": 207}}, {"method": "optB88-vdW", "program": "VASP 6.6.1", "structure_from": "optB88-vdW", "calculation": "small strains", "values": {"bulk modulus": 204, "isotropic shear modulus": 232, "isotropic Young's modulus": 505, "isotropic Poisson's ratio": 0.0872, "elastic constant C₁₁": 580, "elastic constant C₁₂": 15.8, "elastic constant C₁₃": 15.8, "elastic constant C₃₃": 580, "elastic constant C₄₄": 204, "elastic constant C₆₆": 204}}, {"method": "PBE+D3", "program": "our DFT code", "structure_from": "PBE+D3", "calculation": "small strains", "values": {"bulk modulus": 214, "isotropic shear modulus": 252, "isotropic Young's modulus": 543, "isotropic Poisson's ratio": 0.0772, "elastic constant C₁₁": 603, "elastic constant C₁₂": 19.4, "elastic constant C₁₃": 19.4, "elastic constant C₃₃": 603, "elastic constant C₄₄": 228, "elastic constant C₆₆": 228}, "vCPU_hours": 0.0022, "longest_run": "Our DFT code, PBE+D3 relaxation in a fixed cell for the elastic constants (3 atoms, 10×10×10 k-mesh, 3 steps): 1 s on 4 vCPUs (AMD EPYC)"}, {"method": "rev-vdW-DF2", "program": "VASP 6.6.1", "structure_from": "rev-vdW-DF2", "calculation": "small strains", "values": {"bulk modulus": 204, "isotropic shear modulus": 234, "isotropic Young's modulus": 508, "isotropic Poisson's ratio": 0.0854, "elastic constant C₁₁": 577, "elastic constant C₁₂": 17.8, "elastic constant C₁₃": 17.8, "elastic constant C₃₃": 577, "elastic constant C₄₄": 208, "elastic constant C₆₆": 208}}, {"method": "revPBE+D3", "program": "our DFT code", "structure_from": "revPBE+D3", "calculation": "small strains", "values": {"bulk modulus": 220, "isotropic shear modulus": 267, "isotropic Young's modulus": 571, "isotropic Poisson's ratio": 0.0676, "elastic constant C₁₁": 622, "elastic constant C₁₂": 19.3, "elastic constant C₁₃": 19.3, "elastic constant C₃₃": 622, "elastic constant C₄₄": 247, "elastic constant C₆₆": 247}, "vCPU_hours": 0.0022, "longest_run": "Our DFT code, revPBE+D3 relaxation in a fixed cell for the elastic constants (3 atoms, 10×10×10 k-mesh, 3 steps): 1 s on 4 vCPUs (AMD EPYC)"}, {"method": "rVV10", "program": "VASP 6.6.1", "structure_from": "rVV10", "calculation": "small strains", "values": {"bulk modulus": 199, "isotropic shear modulus": 226, "isotropic Young's modulus": 492, "isotropic Poisson's ratio": 0.0887, "elastic constant C₁₁": 566, "elastic constant C₁₂": 16.0, "elastic constant C₁₃": 16.0, "elastic constant C₃₃": 566, "elastic constant C₄₄": 198, "elastic constant C₆₆": 198}}, {"method": "vdW-DF-cx", "program": "VASP 6.6.1", "structure_from": "vdW-DF-cx", "calculation": "small strains", "values": {"bulk modulus": 197, "isotropic shear modulus": 231, "isotropic Young's modulus": 499, "isotropic Poisson's ratio": 0.0792, "elastic constant C₁₁": 567, "elastic constant C₁₂": 12.7, "elastic constant C₁₃": 12.7, "elastic constant C₃₃": 567, "elastic constant C₄₄": 204, "elastic constant C₆₆": 204}}, {"method": "vdW-DF2", "program": "VASP 6.6.1", "structure_from": "vdW-DF2", "calculation": "small strains", "values": {"bulk modulus": 194, "isotropic shear modulus": 216, "isotropic Young's modulus": 473, "isotropic Poisson's ratio": 0.0934, "elastic constant C₁₁": 561, "elastic constant C₁₂": 10.5, "elastic constant C₁₃": 10.5, "elastic constant C₃₃": 561, "elastic constant C₄₄": 184, "elastic constant C₆₆": 184}}, {"method": "vdW-DF3-opt2", "program": "VASP 6.6.1", "structure_from": "vdW-DF3-opt2", "calculation": "small strains", "values": {"bulk modulus": 205, "isotropic shear modulus": 236, "isotropic Young's modulus": 511, "isotropic Poisson's ratio": 0.0849, "elastic constant C₁₁": 579, "elastic constant C₁₂": 18.2, "elastic constant C₁₃": 18.2, "elastic constant C₃₃": 579, "elastic constant C₄₄": 210, "elastic constant C₆₆": 210}}], "meta-GGAs": [{"method": "LAK", "program": "VASP 6.6.1", "structure_from": "LAK", "calculation": "small strains", "values": {"bulk modulus": 210, "isotropic shear modulus": 251, "isotropic Young's modulus": 539, "isotropic Poisson's ratio": 0.0727, "elastic constant C₁₁": 614, "elastic constant C₁₂": 8.3, "elastic constant C₁₃": 8.3, "elastic constant C₃₃": 614, "elastic constant C₄₄": 222, "elastic constant C₆₆": 222}}, {"method": "MS2", "program": "VASP 6.6.1", "structure_from": "MS2", "calculation": "small strains", "values": {"bulk modulus": 212, "isotropic shear modulus": 241, "isotropic Young's modulus": 524, "isotropic Poisson's ratio": 0.0881, "elastic constant C₁₁": 601, "elastic constant C₁₂": 18.0, "elastic constant C₁₃": 18.0, "elastic constant C₃₃": 601, "elastic constant C₄₄": 212, "elastic constant C₆₆": 212}}, {"method": "OFR2", "program": "VASP 6.6.1", "structure_from": "OFR2", "calculation": "small strains", "values": {"bulk modulus": 198, "isotropic shear modulus": 222, "isotropic Young's modulus": 485, "isotropic Poisson's ratio": 0.0921, "elastic constant C₁₁": 562, "elastic constant C₁₂": 15.8, "elastic constant C₁₃": 15.8, "elastic constant C₃₃": 562, "elastic constant C₄₄": 193, "elastic constant C₆₆": 193}}, {"method": "revTPSS", "program": "VASP 6.6.1", "structure_from": "revTPSS", "calculation": "small strains", "values": {"bulk modulus": 200, "isotropic shear modulus": 231, "isotropic Young's modulus": 500, "isotropic Poisson's ratio": 0.0825, "elastic constant C₁₁": 566, "elastic constant C₁₂": 16.8, "elastic constant C₁₃": 16.8, "elastic constant C₃₃": 566, "elastic constant C₄₄": 206, "elastic constant C₆₆": 206}}, {"method": "r²SCAN", "program": "our DFT code", "structure_from": "r²SCAN", "calculation": "small strains", "values": {"bulk modulus": 207, "isotropic shear modulus": 243, "isotropic Young's modulus": 523, "isotropic Poisson's ratio": 0.0784, "elastic constant C₁₁": 606, "elastic constant C₁₂": 7.5, "elastic constant C₁₃": 7.5, "elastic constant C₃₃": 606, "elastic constant C₄₄": 211, "elastic constant C₆₆": 211}, "vCPU_hours": 0.0067, "longest_run": "Our DFT code, r²SCAN relaxation in a fixed cell for the elastic constants (3 atoms, 10×10×10 k-mesh, 3 steps): 4 s on 4 vCPUs (Intel Xeon)"}, {"method": "r²SCAN", "program": "VASP 6.6.1", "structure_from": "r²SCAN", "calculation": "small strains", "values": {"bulk modulus": 204, "isotropic shear modulus": 239, "isotropic Young's modulus": 515, "isotropic Poisson's ratio": 0.0787, "elastic constant C₁₁": 599, "elastic constant C₁₂": 6.2, "elastic constant C₁₃": 6.2, "elastic constant C₃₃": 599, "elastic constant C₄₄": 207, "elastic constant C₆₆": 207}}, {"method": "r²SCAN+D3", "program": "our DFT code", "structure_from": "r²SCAN+D3", "calculation": "small strains", "values": {"bulk modulus": 212, "isotropic shear modulus": 253, "isotropic Young's modulus": 544, "isotropic Poisson's ratio": 0.0733, "elastic constant C₁₁": 621, "elastic constant C₁₂": 8.1, "elastic constant C₁₃": 8.1, "elastic constant C₃₃": 621, "elastic constant C₄₄": 223, "elastic constant C₆₆": 223}, "vCPU_hours": 0.0078, "longest_run": "Our DFT code, r²SCAN+D3 relaxation in a fixed cell for the elastic constants (3 atoms, 10×10×10 k-mesh, 3 steps): 5 s on 4 vCPUs (Intel Xeon)"}, {"method": "r²SCAN+D4", "program": "our DFT code", "structure_from": "r²SCAN+D4", "calculation": "small strains", "values": {"bulk modulus": 209, "isotropic shear modulus": 247, "isotropic Young's modulus": 532, "isotropic Poisson's ratio": 0.0766, "elastic constant C₁₁": 612, "elastic constant C₁₂": 7.8, "elastic constant C₁₃": 7.8, "elastic constant C₃₃": 612, "elastic constant C₄₄": 216, "elastic constant C₆₆": 216}, "vCPU_hours": 0.014, "longest_run": "Our DFT code, r²SCAN+D4 relaxation in a fixed cell for the elastic constants (3 atoms, 10×10×10 k-mesh, 3 steps): 7 s on 4 vCPUs (Intel Xeon)"}, {"method": "r²SCAN+rVV10", "program": "our DFT code", "structure_from": "r²SCAN+rVV10", "calculation": "small strains", "values": {"bulk modulus": 208, "isotropic shear modulus": 244, "isotropic Young's modulus": 526, "isotropic Poisson's ratio": 0.0779, "elastic constant C₁₁": 607, "elastic constant C₁₂": 8.3, "elastic constant C₁₃": 8.3, "elastic constant C₃₃": 607, "elastic constant C₄₄": 213, "elastic constant C₆₆": 213}, "vCPU_hours": 0.0078, "longest_run": "Our DFT code, r²SCAN+rVV10 relaxation in a fixed cell for the elastic constants (3 atoms, 10×10×10 k-mesh, 3 steps): 4 s on 4 vCPUs (AMD EPYC)"}, {"method": "SCAN", "program": "VASP 6.6.1", "structure_from": "SCAN", "calculation": "small strains", "values": {"bulk modulus": 211, "isotropic shear modulus": 247, "isotropic Young's modulus": 533, "isotropic Poisson's ratio": 0.0783, "elastic constant C₁₁": 612, "elastic constant C₁₂": 10.2, "elastic constant C₁₃": 10.2, "elastic constant C₃₃": 612, "elastic constant C₄₄": 217, "elastic constant C₆₆": 217}}], "hybrid functionals": [{"method": "B3LYP", "program": "our DFT code", "structure_from": "B3LYP", "calculation": "small strains in a hybrid", "notes": ["Our DFT code strained the relaxed crystal in B3LYP. Its stresses are corrected for a coarse k-mesh by runs of r²SCAN."], "values": {"bulk modulus": 208, "isotropic shear modulus": 238, "isotropic Young's modulus": 517, "isotropic Poisson's ratio": 0.0857, "elastic constant C₁₁": 607, "elastic constant C₁₂": 8.3, "elastic constant C₁₃": 8.3, "elastic constant C₃₃": 607, "elastic constant C₄₄": 204, "elastic constant C₆₆": 204}, "vCPU_hours": 0.14, "longest_run": "Our DFT code, B3LYP relaxation in a fixed cell for the elastic constants (3 atoms, 6×6×6 k-mesh, 3 steps): 14 s on 16 vCPUs (Intel Xeon)"}, {"method": "HSE06", "program": "our DFT code", "structure_from": "HSE06", "calculation": "small strains in HSE06", "notes": ["Our DFT code strained the relaxed crystal in HSE06. Its stresses are corrected for a coarse k-mesh by runs of r²SCAN."], "values": {"bulk modulus": 213, "isotropic shear modulus": 248, "isotropic Young's modulus": 537, "isotropic Poisson's ratio": 0.0806, "elastic constant C₁₁": 613, "elastic constant C₁₂": 13.6, "elastic constant C₁₃": 13.6, "elastic constant C₃₃": 613, "elastic constant C₄₄": 219, "elastic constant C₆₆": 219}, "vCPU_hours": 0.07, "longest_run": "Our DFT code, HSE06 relaxation in a fixed cell for the elastic constants (3 atoms, 6×6×6 k-mesh, 3 steps): 8 s on 16 vCPUs (AMD EPYC)"}, {"method": "HSE06+D3", "program": "our DFT code", "structure_from": "HSE06+D3", "calculation": "small strains in HSE06", "notes": ["Our DFT code strained the relaxed crystal in HSE06+D3. Its stresses are corrected for a coarse k-mesh by runs of r²SCAN+rVV10."], "values": {"bulk modulus": 225, "isotropic shear modulus": 270, "isotropic Young's modulus": 578, "isotropic Poisson's ratio": 0.0709, "elastic constant C₁₁": 643, "elastic constant C₁₂": 15.1, "elastic constant C₁₃": 15.1, "elastic constant C₃₃": 643, "elastic constant C₄₄": 244, "elastic constant C₆₆": 244}, "vCPU_hours": 0.13, "longest_run": "Our DFT code, HSE06+D3 relaxation in a fixed cell for the elastic constants (3 atoms, 6×6×6 k-mesh, 3 steps): 19 s on 16 vCPUs (Intel Xeon)"}, {"method": "HSEsol", "program": "our DFT code", "structure_from": "HSEsol", "calculation": "small strains in a hybrid", "notes": ["Our DFT code strained the relaxed crystal in HSEsol. Its stresses are corrected for a coarse k-mesh by runs of r²SCAN."], "values": {"bulk modulus": 216, "isotropic shear modulus": 253, "isotropic Young's modulus": 546, "isotropic Poisson's ratio": 0.0786, "elastic constant C₁₁": 619, "elastic constant C₁₂": 14.2, "elastic constant C₁₃": 14.2, "elastic constant C₃₃": 619, "elastic constant C₄₄": 224, "elastic constant C₆₆": 224}, "vCPU_hours": 0.13, "longest_run": "Our DFT code, HSEsol relaxation in a fixed cell for the elastic constants (3 atoms, 6×6×6 k-mesh, 3 steps): 17 s on 16 vCPUs (AMD EPYC)"}, {"method": "PBE0", "program": "our DFT code", "structure_from": "PBE0", "calculation": "small strains in a hybrid", "notes": ["Our DFT code strained the relaxed crystal in PBE0. Its stresses are corrected for a coarse k-mesh by runs of r²SCAN."], "values": {"bulk modulus": 213, "isotropic shear modulus": 249, "isotropic Young's modulus": 538, "isotropic Poisson's ratio": 0.08, "elastic constant C₁₁": 613, "elastic constant C₁₂": 13.5, "elastic constant C₁₃": 13.5, "elastic constant C₃₃": 613, "elastic constant C₄₄": 220, "elastic constant C₆₆": 220}, "vCPU_hours": 0.12, "longest_run": "Our DFT code, PBE0 relaxation in a fixed cell for the elastic constants (3 atoms, 6×6×6 k-mesh, 3 steps): 17 s on 16 vCPUs (Intel Xeon)"}, {"method": "r²SCAN0", "program": "our DFT code", "structure_from": "r²SCAN0", "calculation": "small strains in a hybrid", "notes": ["Our DFT code strained the relaxed crystal in r²SCAN0. Its stresses are corrected for a coarse k-mesh by runs of r²SCAN."], "values": {"bulk modulus": 215, "isotropic shear modulus": 255, "isotropic Young's modulus": 548, "isotropic Poisson's ratio": 0.0745, "elastic constant C₁₁": 632, "elastic constant C₁₂": 6.3, "elastic constant C₁₃": 6.3, "elastic constant C₃₃": 632, "elastic constant C₄₄": 222, "elastic constant C₆₆": 222}, "vCPU_hours": 0.078, "longest_run": "Our DFT code, r²SCAN0 relaxation in a fixed cell for the elastic constants (3 atoms, 6×6×6 k-mesh, 1 step): 8 s on 16 vCPUs (Intel Xeon)"}, {"method": "r²SCANh", "program": "our DFT code", "structure_from": "r²SCANh", "calculation": "small strains in a hybrid", "notes": ["Our DFT code strained the relaxed crystal in r²SCANh. Its stresses are corrected for a coarse k-mesh by runs of r²SCAN."], "values": {"bulk modulus": 210, "isotropic shear modulus": 248, "isotropic Young's modulus": 534, "isotropic Poisson's ratio": 0.0768, "elastic constant C₁₁": 616, "elastic constant C₁₂": 7.0, "elastic constant C₁₃": 7.0, "elastic constant C₃₃": 616, "elastic constant C₄₄": 216, "elastic constant C₆₆": 216}, "vCPU_hours": 0.14, "longest_run": "Our DFT code, r²SCANh relaxation in a fixed cell for the elastic constants (3 atoms, 6×6×6 k-mesh, 1 step): 22 s on 16 vCPUs (Intel Xeon)"}]}}